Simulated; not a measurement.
{"formula": "La3Rh4In2", "space_group": "C2/m", "property": "orbital make-up of the electronic states", "method": {"name": "r²SCAN, with Löwdin's projections of the states", "program": "our DFT code", "known_error": "In our tests on 61 crystals, our DFT code and VASP agreed within 0.05 eV on a centre and 1 point on a share nine times in ten, but another choice of orbitals often changes a share by 10 to 60% of itself, and typically moves a centre by 0.1 eV, or by 0.3 for an early metal's d and 0.7 for a metal's p."}, "notes": ["Our DFT code projects the states on free atoms' orbitals, made orthogonal by Löwdin's method, and our own script averages over energy, so counts and shares are approximate.", "A shell's centre is the mean energy of the middle 80% of its filled states, over all its element's atoms, and its marks are the means around their 10% and 90% points. Its count includes its share of the bonds, so a formally empty shell has one too.", "Energies are from the Fermi level, and states are counted down to −12 eV, or −17 for La 5d, In 5s and In 5p. A shell may have gaps between its marks, so its centre is a mean and needn't be a level. Weight in a distant band can pull a mark far out, and the centre too.", "Densities of states are of both spins, and are converged to about 5%, except beside narrow peaks and in dips. Those at the Fermi level are averaged over about 0.1 eV, so beside a steep edge they take in its tail.", "The rest of the states lies in shells that aren't named, such as most elements' outer s, or in no orbital, as between the atoms. Most metals' empty p shells aren't projected on, so their neighbours' counts and shares take in part of that weight.", "The d shell of La is wide enough to take in part of the neighbours' states, so its weight in the filled states and at the Fermi level can be too high.", "The f shell of La is empty in the free atom, so its count is mixed in from other states, and its weight in the filled states and at the Fermi level depends much on the projection.", "These states are calculated without spin–orbit coupling, which would split In 5p."], "values": {"filled_shells": {"La 5d": {"electrons_per_atom": 2.0, "centre_eV": -2.25, "lower_mark_eV": -4.9, "upper_mark_eV": -0.4}, "La 4f": {"electrons_per_atom": 0.2, "centre_eV": -1.72, "lower_mark_eV": -3.2, "upper_mark_eV": -0.4}, "Rh 4d": {"electrons_per_atom": 8.4, "centre_eV": -2.15, "lower_mark_eV": -3.4, "upper_mark_eV": -1.0}, "In 5s": {"electrons_per_atom": 1.1, "centre_eV": -6.15, "lower_mark_eV": -6.9, "upper_mark_eV": -2.5}, "In 5p": {"electrons_per_atom": 1.9, "centre_eV": -2.55, "lower_mark_eV": -4.0, "upper_mark_eV": -0.4}}, "states_at_the_fermi_level_per_eV_per_atom": 0.6, "mean_states_per_eV_per_atom_in_ranges_from_the_fermi_level": {"−1.5 to 0 eV": 0.97, "−0.3 to 0 eV": 0.61, "0 to 0.3 eV": 0.65, "0 to 1.5 eV": 0.71}, "shares_at_the_fermi_level_percent": {"La 5d": 33, "Rh 4d": 29, "In 5p": 20, "La 4f": 4, "In 5s": 2, "the rest": 12}, "states_at_the_fermi_level_per_eV_per_atom_of_its_element": {"La 5d": 0.6, "La 4f": 0.065, "Rh 4d": 0.39, "In 5s": 0.052, "In 5p": 0.54}}, "structure": {"cell": {"a": 10.322, "b": 4.512, "c": 8.826, "beta": 94.78}, "sites": [["La", "2a", 0, 0, 0], ["La", "4i", 0.3731, 0, 0.6178], ["Rh", "4i", 0.0884, 0, 0.6297], ["Rh", "4i", 0.2824, 0, 0.9082], ["In", "4i", 0.3222, 0, 0.2158]], "relaxed_in": "r²SCAN", "starting_structure": "a calculated one from the Open Quantum Materials Database"}, "ground_state": {"method": "r²SCAN", "program": "our DFT code", "energy_above_hull_meV_per_atom": 61, "magnetic_order": "none"}, "notes_on_the_results": {"notes": ["Within 1.5 eV of the Fermi level the density of states, per eV and atom and averaged over about 0.1 eV, is highest (1.85) at −1.20 eV. Within 1.5 eV of the Fermi level it is lowest (0.49) at +0.40 eV."]}, "run_times": {"this_property": ["Our DFT code, r²SCAN single point with density of states (9 atoms, 324 k-points, 2,048-point k-mesh for the density of states): 71 s on 16 vCPUs (Intel Xeon)."]}}